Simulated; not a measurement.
{"formula": "GdCuSb2", "space_group": "P4/nmm", "property": "Mössbauer parameters", "of": {"nucleus": "121Sb"}, "method": {"name": "r²SCAN", "program": "dft", "known_error": "In our tests its isomer shifts missed 16 measured ones by 0.5 mm/s on average, and its quadrupole couplings missed 83 measured ones of various elements, three of them Sb's, by 10% in the median."}, "notes": ["The parameters are for atoms at rest. Velocities are for the γ ray of 37.13 keV. The coupling is eQVzz, for the ground level's tabulated quadrupole moment Q of −543 mb (Stone, IAEA, INDC(NDS)-0833, 2021). A site's number counts its element's sites in the structure's order.", "The hyperfine field rests on the calculated magnetic order, leaves out its orbital and dipolar parts, and isn't given as a value. At Sb in Pd₂MnSb it was 15% too large (Phys. Rev. C 13, OSTI 7362589).", "The isomer shift is against InSb, from the density at the nucleus by a straight line that is fitted to the measured shifts of 16 sites. In our tests that line put InSb itself at +0.47 mm/s, and not at zero. How well it ranks similar crystals hasn't been tested.", "Spin–orbit coupling is left out, which can move the gradients at and beside Gd and Sb. In our tests it moved some heavy elements' by next to nothing, and Bi's in Bi₂Se₃ by over half.", "The gradients are those of the magnetic state, whose order, uneven filling of the orbitals or slight distortion can give a site a gradient or an asymmetry that the structure's symmetry forbids.", "The remaining notes are on the crystal's structure and ground state.", "r²SCAN can choose the wrong magnetic order in a metal."], "caution": "Some of these results are doubtful; see the notes after them.", "structure": {"origin_choice": 2, "cell": {"a": 4.284, "c": 10.089}, "sites": [["Gd", "2c", 0.25, 0.25, 0.2522], ["Cu", "2a", 0.75, 0.25, 0], ["Sb", "2b", 0.75, 0.25, 0.5], ["Sb", "2c", 0.25, 0.25, 0.845]], "relaxed_in": "r²SCAN", "starting_structure": "a calculated one from the Materials Project"}, "values": {"sites": {"Sb1": {"isomer_shift_mm_per_s": -1.08, "quadrupole_coupling_mm_per_s": 15.95, "Vzz_1e21_V_per_m2": -36.4, "asymmetry": 0.0, "Vzz_axis": "along c", "contact_hyperfine_field_T": null}, "Sb2": {"isomer_shift_mm_per_s": 1.46, "quadrupole_coupling_mm_per_s": -1.98, "Vzz_1e21_V_per_m2": 4.52, "asymmetry": 0.06, "Vzz_axis": "along c", "contact_hyperfine_field_T": null}}, "mean_isomer_shift_mm_per_s": 0.19}, "ground_state": {"method": "r²SCAN", "program": "dft", "energy_above_hull_meV_per_atom": 0, "magnetic_order": "antiferromagnetic", "kind_of_order_is_decided_in_this_method": false}, "notes_on_the_results": {"notes": ["At Sb1 the calculation gives a contact hyperfine field of size 4.0 T.", "At Sb2, a coarser mesh of k-points changes the quadrupole coupling by 0.16 mm/s.", "At Sb2 the calculation gives a contact hyperfine field of size 0.9 T.", "By Löwdin's projections, Sb1's valence shell holds 1.65 s and 3.39 p electrons, of which the p orbital along the axis of Vzz holds 1.38 electrons, and the two across it 1.00 each on average; Sb2's valence shell holds 1.57 s and 3.96 p electrons, of which the p orbital along the axis of Vzz holds 1.33 electrons, and the two across it 1.32 each on average. These counts move charge from anions to cations, so they compare only between sites with like neighbours, and to about 0.03 electron. In our tests such counts followed large changes of a gradient, but not always those of about 10%. In a few test crystals an s electron was worth about −19 mm/s of shift, and a p electron +1.", "The remaining notes are on the crystal's structure and ground state.", "The magnetic order is undecided, since the lowest states are too close to rank with confidence."]}, "run_times": {"this_property": ["r²SCAN single point with electric field gradients, 2 runs (16 atoms, spin-polarised): 55 s (240 k-points) and 74 s (512 k-points) on 16 vCPUs (AMD EPYC).", "r²SCAN single point (16 atoms, 256 k-points, spin-polarised): 97 s on 16 vCPUs (AMD EPYC).", "Together these used 60 vCPU-minutes."]}}